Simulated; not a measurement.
{"title": "The residual resistivity of IrAl (CsCl type) with a long-range order of 0.00", "composition, at.%": {"Ir": 50.0, "Al": 50.0}, "the perfect crystal": "IrAl (CsCl type), Pm-3m (221)", "series": ["The residual resistivity of IrAl (CsCl type) as it loses its order", "The residual resistivity of aluminides with a long-range order of about 0"], "method": "The Kubo–Greenwood formula, summed by our own script on the levels and velocities of plane-wave PAW DFT in VASP 6.6.1, in r²SCAN, PBEsol and LDA, all on structures that PBEsol relaxed at 400 eV on 2×2×2 k-points. Each method has one self-consistent run on each cell, on 8 other inequivalent k-points, at 400 eV, with a Gaussian smearing of 0.1 eV and the PBE PAW datasets Al and Ir. The runs have no spin, and no moments were tried. A periodic cell conducts perfectly by itself, so each one's conductivity, as a mean over directions, was summed with an added scattering rate η of 0.1 to 0.5 eV (a Lorentzian's half width), and fitted to 1/(ρ + aη) + cη. The result is the cells' mean ρ, and the extrapolation is our own. The atoms are at rest, so it leaves out phonons, as well as grain boundaries, surfaces, spin–orbit coupling and localisation beyond the cell.", "structures found by": "Three supercells of different shapes each had 106 Ir and 106 Al sites. In each, 53 random atoms of each element swapped places. The long-range order is 1 less the shares of each element's sites that hold the other, so that 0 is random. Each cell was shaken and relaxed on the learned potential PET-MAD, and PBEsol then relaxed its atoms and its cell. The disorder is frozen in, and wasn't annealed. We didn't calculate whether the crystal would hold so much, or would hold it in this form, so a real film may instead have other defects, clusters or a second phase.", "our tests": "We compared about 680 of our results with about 3 defects for each 100 sites, in PBEsol, with the dilute limit by another method and program, which they needn't match exactly. In hosts with ample carriers, about 530 defects with no spin gave a median of 0.99 times that limit, with four fifths between 0.78 and 1.22 times, and all between 0.3 and 2.5. Another 70 weak scatterers, whose limit is under 5 µΩ·cm, gave 0.8 to 2.3 times, and 34 that were run with spin 0.2 to 1.9. In semimetals and other hosts with few carriers, 46 gave 0.1 to 3.3 times. That leaves out the cases that we call unresolved and ten whose guests lay in another place, and no larger amount was compared. The functionals share these errors, so their spread is no bound on them.", "lab check": "This method narrowly passed its lab check on crystals. r²SCAN (or PBEsol, for three with moments) was off by a factor of 1.32 on average, where our limit for passing is 1.35, against the measured residual resistivities of 21 crystals with 2 to 26% of vacancies or solutes. It gave 0.6 to 1.3 times the measured value, but 3.5 times for one nitride whose perfect crystal is unstable. It put in the right order all ten pairs that differ only in amount, and whose measured values differ by over 20%. None had interstitials or exchanged atoms, and none was of NiAl, TiN, Ru, Mo, Rh or Ir.", "doubts": ["Some of these results are doubtful; see the notes after them."], "results": {"r²SCAN": {"the residual resistivity, in µΩ·cm": 237, "the same from each cell alone, µΩ·cm": [220, 234, 256], "the same from η of 0.2 to 0.6 eV, µΩ·cm": 232, "states at the Fermi level, per eV and atom": 0.42, "the perfect crystal's states there": 0.18, "energy over the perfect crystal, eV per atom": 0.472}, "PBEsol": {"the residual resistivity, in µΩ·cm": 226, "the same from each cell alone, µΩ·cm": [210, 225, 243], "the same from η of 0.2 to 0.6 eV, µΩ·cm": 222, "states at the Fermi level, per eV and atom": 0.46, "the perfect crystal's states there": 0.19, "energy over the perfect crystal, eV per atom": 0.432}, "LDA": {"the residual resistivity, in µΩ·cm": 222, "the same from each cell alone, µΩ·cm": [207, 221, 239], "the same from η of 0.2 to 0.6 eV, µΩ·cm": 219, "states at the Fermi level, per eV and atom": 0.46, "the perfect crystal's states there": 0.19, "energy over the perfect crystal, eV per atom": 0.436}}, "the methods' range, as % of their mean": 7, "the relaxed cells, in PBEsol": {"density, g/cm³": 12.6, "the perfect crystal's density, g/cm³": 13.6, "swelling over the perfect crystal with as many sites, % by volume (unsure by 0.5 points or more)": 7.8, "the largest principal strain of any cell against the perfect crystal, at equal volumes, % (unsure by up to 2 points)": 4.9, "rms move of the atoms from their sites, Å": 0.63, "shortest and typical distance from an atom of the first element to the nearest of the second, Å": {"Al–Al": [2.5, 2.66], "Al–Ir": [2.33, 2.48], "Ir–Ir": [2.56, 2.7]}}, "the first cell": {"vectors, Å": [[0.086, -12.378, 5.959], [3.32, -6.078, -11.659], [16.009, 2.912, 2.829]], "atoms, Å": [["Al", 5.09, -10.53, -7.15], ["Al", 3.54, -15.9, -5.15], ["Al", 4.49, -14.21, -1.64], ["Al", 3.42, -12.11, -5.62], ["Al", 3.69, -11.72, -2.56], ["Al", 3.11, -8.66, -8.52], ["Al", 5.29, -7.22, -7.84], ["Al", 3.23, -9.34, -5.61], ["Al", 5.38, -8.03, -4.83], ["Al", 5.7, -8.19, -2.13], ["Al", 3.3, -9.74, -0.35], ["Al", 4.68, -7.57, 1.65], ["Al", 3.04, -8.64, 3.37], ["Al", 18.66, -2.86, -6.56], ["Al", 4.23, -4.71, -7.27], ["Al", 4.34, -4.62, -4.53], ["Al", 3.71, -7.08, -0.9], ["Al", 5.32, -4.96, 2.3], ["Al", 4.92, -14.05, 1.5], ["Al", 3.14, -2.72, -0.33], ["Al", 7.38, -7.09, -9.87], ["Al", 8.46, -14.29, -4.18], ["Al", 6.19, -15.4, -5.2], ["Al", 8.82, -14.13, -1.26], ["Al", 6.38, -12.63, -5.82], ["Al", 6.45, -12.53, -2.9], ["Al", 6.18, -11.55, 0.75], ["Al", 7.96, -7.32, -7.01], ["Al", 7.38, -9.84, -5.98], ["Al", 7.53, -9.92, -3.09], ["Al", 6.64, -8.97, 0.54], ["Al", 6.47, -9.35, 3.29], ["Al", 9.33, -8.91, 3.38], ["Al", 6.57, -9.87, 5.96], ["Al", 11.4, -13.84, -4.03], ["Al", 7.01, -4.75, -8.14], ["Al", 8.22, -5.03, -4.45], ["Al", 6.9, -5.9, -2.45], ["Al", 7.03, -3.74, -0.62], ["Al", 11.6, -10.16, -7.35], ["Al", 6.74, -3.36, -5.85], ["Al", 7.88, -13.33, 1.72], ["Al", 6.48, -3.34, -3.18], ["Al", 7.54, -7.11, 5.1], ["Al", 10.88, -10.88, -4.73], ["Al", 10.13, -11.9, -2.47], ["Al", 10.95, -10.41, 1.78], ["Al", 10.06, -12.79, 3.14], ["Al", 11.83, -8.18, -4.73], ["Al", 10.71, -7.38, -0.52], ["Al", 9.53, -9.75, -0.31], ["Al", 9.62, -9.32, 6.12], ["Al", 11.47, -4.91, -7.5], ["Al", 10.15, -6.38, -5.69], ["Al", 9.66, -6.59, -2.83], ["Al", 11.16, -4.86, -1.19], ["Al", 10.4, -2.7, -5.44], ["Al", 9.14, -3.51, -2.45], ["Al", 11.51, -2.19, -1.27], ["Al", 13.44, -12.46, -5.64], ["Al", 14.14, -10.2, -4.54], ["Al", 14.17, -11.09, -1.14], ["Al", 12.74, -12.85, 0.38], ["Al", 14.82, -10.87, 1.81], ["Al", 12.71, -12.0, 3.09], ["Al", 14.04, -7.72, -6.76], ["Al", 12.57, -9.38, -2.5], ["Al", 12.83, -9.14, 0.36], ["Al", 14.12, -7.54, 1.91], ["Al", 13.99, -7.55, 4.51], ["Al", 14.3, -7.69, 7.2], ["Al", 9.93, -0.51, 2.44], ["Al", 14.73, -4.68, 1.73], ["Al", 14.47, -4.47, 4.39], ["Al", 18.07, -10.83, -4.43], ["Al", 14.71, -2.16, -4.74], ["Al", 12.95, -4.14, -3.11], ["Al", 14.09, -1.48, -1.85], ["Al", 14.35, -1.99, 1.48], ["Al", 12.17, -3.9, 1.34], ["Al", 14.82, -1.68, 4.33], ["Al", 12.66, 0.31, -0.21], ["Al", 14.78, 1.51, 1.24], ["Al", 12.7, -0.18, 3.0], ["Al", 15.99, -3.5, -8.89], ["Al", 15.71, -11.97, -3.18], ["Al", 17.86, -11.03, -1.47], ["Al", 16.26, -12.6, 0.07], ["Al", 17.75, -10.46, 1.68], ["Al", 16.43, -0.26, -2.88], ["Al", 16.23, -8.94, -5.54], ["Al", 16.48, -6.86, -3.49], ["Al", 17.41, -7.89, -1.2], ["Al", 1.61, -10.69, 4.19], ["Al", 17.31, -4.48, -4.35], ["Al", 3.27, -6.76, -3.47], ["Al", 15.71, -6.39, -0.04], ["Al", 16.41, -6.46, 3.11], ["Al", 0.78, -6.62, 2.86], ["Al", 15.71, -3.51, -2.57], ["Al", 16.23, -3.38, -0.02], ["Al", 2.21, -4.97, -1.68], ["Al", 1.67, -4.23, 1.79], ["Al", 16.4, -0.4, -0.26], ["Al", 1.47, -1.15, -1.94], ["Al", 16.32, -0.34, 2.51], ["Ir", 18.58, -8.01, -4.79], ["Ir", 0.35, -12.22, 5.77], ["Ir", 5.09, -5.07, -9.68], ["Ir", 4.49, -13.62, -4.03], ["Ir", 2.81, -15.64, -2.76], ["Ir", 5.33, -10.62, -4.57], ["Ir", 5.58, -10.54, -1.47], ["Ir", 3.7, -12.34, 0.11], ["Ir", 4.56, -10.14, 1.84], ["Ir", 3.57, -12.51, 2.94], ["Ir", 4.29, -10.42, 4.53], ["Ir", 3.53, -9.1, -2.81], ["Ir", 5.17, -7.78, 4.98], ["Ir", 3.51, -6.85, -6.06], ["Ir", 4.73, -4.8, -1.96], ["Ir", 3.52, -5.16, 0.56], ["Ir", 3.23, -6.11, 3.27], ["Ir", 9.3, -11.26, -6.88], ["Ir", 3.01, -15.27, 0.07], ["Ir", 2.93, -2.92, -3.04], ["Ir", 5.12, -1.9, -1.75], ["Ir", 3.02, -0.08, -0.27], ["Ir", 7.95, -16.87, -4.43], ["Ir", 4.53, -14.24, -6.71], ["Ir", 8.44, -11.82, -4.34], ["Ir", 8.14, -11.51, -1.13], ["Ir", 6.48, -13.53, -0.54], ["Ir", 6.2, -12.02, 3.25], ["Ir", 8.29, -10.92, 4.51], ["Ir", 6.78, -9.18, -8.45], ["Ir", 7.74, -7.61, -4.22], ["Ir", 8.03, -8.07, -1.42], ["Ir", 8.81, -7.78, 1.15], ["Ir", 8.92, -4.43, -6.66], ["Ir", 6.25, -5.77, -5.97], ["Ir", 6.08, -6.5, -0.1], ["Ir", 7.87, -4.43, 1.74], ["Ir", 6.81, -6.87, 2.71], ["Ir", 7.83, -1.51, -1.72], ["Ir", 5.3, -2.98, 0.81], ["Ir", 7.78, -1.7, 1.43], ["Ir", 9.52, -8.87, -8.38], ["Ir", 11.59, -7.48, -7.54], ["Ir", 6.06, -0.19, 0.05], ["Ir", 8.2, 1.01, 1.33], ["Ir", 10.07, -15.69, -3.0], ["Ir", 11.5, -13.75, -1.56], ["Ir", 11.68, -10.95, -0.78], ["Ir", 10.04, -12.65, 0.64], ["Ir", 11.02, -10.69, 4.44], ["Ir", 9.71, -8.81, -5.72], ["Ir", 10.13, -9.13, -2.9], ["Ir", 11.41, -7.77, 1.94], ["Ir", 8.32, -10.65, 1.74], ["Ir", 11.4, -7.99, 4.62], ["Ir", 14.91, -14.07, -4.26], ["Ir", 9.49, -6.14, -8.82], ["Ir", 10.69, -4.61, -3.96], ["Ir", 8.68, -5.62, -0.61], ["Ir", 10.37, -5.42, 1.36], ["Ir", 9.37, -6.42, 3.56], ["Ir", 10.86, -4.39, 4.67], ["Ir", 12.14, -1.85, -3.65], ["Ir", 9.58, -3.16, -0.01], ["Ir", 11.92, -1.52, 1.12], ["Ir", 9.96, -3.01, 2.62], ["Ir", 12.69, -2.73, 3.58], ["Ir", 9.83, -0.46, -0.31], ["Ir", 10.99, 1.42, 1.32], ["Ir", 12.86, -15.59, -2.81], ["Ir", 14.4, -13.72, -1.34], ["Ir", 12.96, -11.96, -3.2], ["Ir", 14.83, -11.41, 4.42], ["Ir", 14.26, -7.79, -4.14], ["Ir", 14.46, -8.24, -1.32], ["Ir", 13.1, -9.59, 3.04], ["Ir", 13.13, -9.66, 5.88], ["Ir", 14.29, -5.07, -7.34], ["Ir", 12.63, -5.97, -5.39], ["Ir", 14.75, -4.72, -4.67], ["Ir", 12.19, -6.79, -2.48], ["Ir", 14.57, -5.72, -2.14], ["Ir", 13.07, -6.23, 0.17], ["Ir", 12.75, -5.66, 3.03], ["Ir", 12.86, -5.76, 5.92], ["Ir", 12.83, -3.23, -6.02], ["Ir", 13.79, -3.56, -0.56], ["Ir", 18.0, -5.01, -7.94], ["Ir", 17.14, -13.68, -2.08], ["Ir", 1.54, -13.43, 1.47], ["Ir", 16.61, -9.41, -2.98], ["Ir", 16.06, -10.01, -0.1], ["Ir", 17.5, -7.95, 1.19], ["Ir", 15.77, -8.93, 3.08], ["Ir", 1.93, -10.82, 1.64], ["Ir", 15.8, -9.03, 5.7], ["Ir", 16.43, -6.35, -6.02], ["Ir", 17.38, -5.26, -1.68], ["Ir", 1.34, -8.01, -1.54], ["Ir", 2.28, -7.76, 1.08], ["Ir", 15.91, -6.19, 5.53], ["Ir", 16.2, -3.42, -6.45], ["Ir", 17.34, -2.0, -4.28], ["Ir", 1.69, -5.08, -4.41], ["Ir", 16.48, -2.87, 2.84], ["Ir", 4.76, -7.79, -10.26]]}, "notes_on_the_results": {"doubts": ["In the relaxation up to 42% of a cell's atoms on sites moved by over 0.6 Å, so the lattice has partly rebuilt itself, and the name says only how it began.", "A cell changed its shape by 5%, which a film's surroundings might not allow."]}, "run_times": ["relaxations with the learned potential PET-MAD, and not DFT, 4 runs (212 atoms): 33 to 1,114 s each on 4 vCPUs (AMD EPYC, Intel Xeon).", "PBEsol relaxation, in VASP, 12 runs (212 atoms): 584 to 5,878 s each on 32 vCPUs (AMD EPYC, Intel Xeon).", "r²SCAN single point with optical matrix elements, in VASP, 6 runs (212 atoms): 1,702 to 4,312 s each on 32 vCPUs (AMD EPYC, Intel Xeon).", "PBEsol single point with optical matrix elements, in VASP, 6 runs (212 atoms): 1,143 to 3,304 s each on 32 vCPUs (AMD EPYC).", "LDA single point with optical matrix elements, in VASP, 6 runs (212 atoms): 776 to 4,434 s each on 32 vCPUs (AMD EPYC, Intel Xeon)."]}